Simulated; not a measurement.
{"formula": "NdYb3S6", "space_group": "P2_1/m", "property": "plasma frequency and Fermi velocity", "method": {"name": "r²SCAN+rVV10", "program": "Our DFT code and BoltzTraP2 26.3.1", "known_error": "In our tests on 28 metals, its plasma frequencies missed the measured ones by 13% in the median and were mostly too high, most of all in the magnets Fe and FeSn, at 1.7 and 2.6 times the measured."}, "notes": ["BoltzTraP2 interpolated the bands from 342 irreducible k-points. The sums over the Fermi surface are at 300 K, without spin–orbit coupling. The plasma frequency is Drude's, unscreened. All electrons are taken to have one mean free path λ, which isn't calculated. Correlations that make electrons heavier are left out.", "These are the figures of the magnetic order that is given, and can change much with that order.", "The remaining notes are on the crystal's structure and ground state.", "Nd is calculated as trivalent, with its 4f electrons held in the core, so their moment and levels are left out. Its PAW file is pslibrary's, regenerated with an added f projector that was set by agreement with VASP.", "r²SCAN binds trivalent Yb too weakly, by about 0.6 eV for each Yb atom beyond its usual error, and divalent YbCl₂ by 0.4, in our tests against measurement. It also puts Yb's filled 4f levels too high, which narrows the gap of a compound of divalent Yb or closes it.", "r²SCAN+rVV10 can give a metal moments that are too large, or that the real one lacks, and can choose the wrong order."], "caution": "The crystal's structure or ground state is in some doubt; see the notes after the results.", "structure": {"cell": {"a": 11.199, "b": 3.951, "c": 10.828, "beta": 108.45}, "sites": [["Nd", "2e", 0.1985, 0.25, 0.0526], ["Yb", "2e", 0.0015, 0.25, 0.685], ["Yb", "2e", 0.3339, 0.25, 0.4457], ["Yb", "2e", 0.5854, 0.25, 0.1615], ["S", "2e", 0.1079, 0.25, 0.4752], ["S", "2e", 0.2528, 0.25, 0.8025], ["S", "2e", 0.5544, 0.25, 0.393], ["S", "2e", 0.595, 0.25, 0.9173], ["S", "2e", 0.7704, 0.25, 0.7326], ["S", "2e", 0.9607, 0.25, 0.1158]], "relaxed_in": "r²SCAN+rVV10", "starting_structure": "a calculated one from the Materials Project"}, "values": {"plasma_frequency_eV": 0.66, "rms_fermi_velocity_1e5_m_per_s": 0.82, "resistivity_times_mean_free_path_1e-16_ohm_m2": 127, "lowest_plasma_frequency_eV": 0.46, "highest_plasma_frequency_eV": 0.77, "resistivity_times_mean_free_path_along_best_axis_1e-16_ohm_m2": 81.5, "resistivity_times_mean_free_path_along_worst_axis_1e-16_ohm_m2": 240}, "ground_state": {"method": "r²SCAN+rVV10", "program": "our DFT code", "energy_above_hull_meV_per_atom": 53, "magnetic_order_without_the_4f_moments_of_Nd": "antiferromagnetic"}, "notes_on_the_results": {"notes": ["The plasma frequency is 0.77 eV along b, 0.70 at 2° from [10−1] and 0.46 along [101], with a root mean square of 0.66. On their own k-mesh, these sums have 0.56 states per eV and atom at the Fermi level.", "The resistivity times λ is 81.5 × 10⁻¹⁶ Ω m² along b, 138 at 6° from [10−1] and 240 at 4° from [101], with a harmonic mean of 127.", "The remaining notes are on the crystal's structure and ground state.", "The crystal's relaxation moved far from the starting structure.", "With an open 4f shell on Yb, the crystal may really have a gap: in our tests r²SCAN left none in NaYbS₂, to which HSE06 gave 2.2 eV."]}, "run_times": {"this_property": ["Our DFT code, r²SCAN+rVV10 single point with band energies, 8 runs (20 atoms, 324 k-points, spin-polarised): from 3.0 min (bands at 52 k-points) to 4.8 min (bands at 160 k-points) on 16 vCPUs (AMD EPYC), summing to 32 min.", "BoltzTraP2, band interpolation and Boltzmann transport, 3 runs (20 atoms, 20 bands): from 3 s (52 irreducible k-points) to 5 s (342 irreducible k-points) on 4 vCPUs (Intel Xeon), summing to 11 s.", "Together these used 8.6 vCPU-hours."]}}